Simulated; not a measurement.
{"formula": "GdFe4B", "space_group": "P6/mmm", "property": "shifts of the vibrations at Γ with pressure", "method": {"name": "harmonic modes at Γ, from force constants by displacements in r²SCAN, in cells with 2% less and more volume, with the shape and atoms relaxed, in the same magnetic order", "program": "The DFT code, with our own scripts for the modes and their slopes", "known_error": "In our only test on a metal, Sb, the slope was nearly twice the measured one, while in 14 insulators without moments, half of 62 measured slopes, all under 10 cm⁻¹ per GPa, were met within 0.4."}, "notes": ["A Grüneisen parameter is −d ln ν/d ln V, and a slope is that times the frequency over the bulk modulus, both at zero pressure and 0 K.", "In our tests, two codes' Grüneisen parameters differed by up to 0.15 for lines above 170 cm⁻¹, and mostly by up to 0.4 for those from 90 to 150, and none under 90 was compared. For a line near 90 cm⁻¹ that pressure softens fast, they were −5.9 and −4.4.", "In our tests on 20 non-magnetic metals in r²SCAN, 1.5 times the k-points along each axis changed the highest line's Grüneisen parameter by 3% or less in 18, and by 10 and 14% in the other two.", "The k-points can move a metal's low modes far: in our tests a denser mesh raised one by half in one metal, and made a large imaginary one real in another.", "The remaining notes are on the crystal's structure and ground state.", "r²SCAN can give a metal moments that are too large, or that the real one lacks, and can choose the wrong order."], "caution": "Some of these results are doubtful; see the notes after them.", "values": {"highest_mode_slope_cm-1_per_GPa": 6.3, "highest_mode_gruneisen_parameter": 1.53, "least_gruneisen_parameter_of_modes_from_50_cm-1": 0.34, "modes": [{"frequency_cm-1": 96, "symmetry": "A2u", "allowed_in": "infrared", "gruneisen_parameter": 1.7, "slope_cm-1_per_GPa": 1.1, "kinetic_energy_and_motion": "Gd 71%, Fe 28%"}, {"frequency_cm-1": 103, "symmetry": "E1u", "allowed_in": "infrared", "gruneisen_parameter": 1.5, "slope_cm-1_per_GPa": 1.1, "kinetic_energy_and_motion": "Gd 89%"}, {"frequency_cm-1": 145, "symmetry": "E1u", "allowed_in": "infrared", "gruneisen_parameter": 1.7, "slope_cm-1_per_GPa": 1.7, "kinetic_energy_and_motion": "Gd 55%, Fe 42%"}, {"frequency_cm-1": 154, "symmetry": "A2u", "allowed_in": "infrared", "gruneisen_parameter": 0.9, "slope_cm-1_per_GPa": 1.0, "kinetic_energy_and_motion": "Gd 88%"}, {"frequency_cm-1": 165, "symmetry": "E1g", "allowed_in": "Raman", "gruneisen_parameter": 1.1, "slope_cm-1_per_GPa": 1.3, "kinetic_energy_and_motion": "Fe 100%"}, {"frequency_cm-1": 178, "symmetry": "E2g", "allowed_in": "Raman", "gruneisen_parameter": 0.7, "slope_cm-1_per_GPa": 0.8, "kinetic_energy_and_motion": "Fe 98%"}, {"frequency_cm-1": 199, "symmetry": "B1u", "allowed_in": "neither Raman nor infrared", "gruneisen_parameter": 0.34, "slope_cm-1_per_GPa": 0.5, "kinetic_energy_and_motion": "Fe 100%"}, {"frequency_cm-1": 200, "symmetry": "B2g", "allowed_in": "neither Raman nor infrared", "gruneisen_parameter": 0.43, "slope_cm-1_per_GPa": 0.6, "kinetic_energy_and_motion": "Fe 100%"}, {"frequency_cm-1": 208, "symmetry": "E1u", "allowed_in": "infrared", "gruneisen_parameter": 1.25, "slope_cm-1_per_GPa": 1.8, "kinetic_energy_and_motion": "Fe 88%"}, {"frequency_cm-1": 214, "symmetry": "B1g", "allowed_in": "neither Raman nor infrared", "gruneisen_parameter": 1.93, "slope_cm-1_per_GPa": 2.8, "kinetic_energy_and_motion": "Fe 99%"}, {"frequency_cm-1": 216, "symmetry": "E2g", "allowed_in": "Raman", "gruneisen_parameter": 2.0, "slope_cm-1_per_GPa": 3.0, "kinetic_energy_and_motion": "Fe 98%"}, {"frequency_cm-1": 243, "symmetry": "A1g", "allowed_in": "Raman", "gruneisen_parameter": 1.38, "slope_cm-1_per_GPa": 2.3, "kinetic_energy_and_motion": "Fe 100%"}, {"frequency_cm-1": 243, "symmetry": "E1u", "allowed_in": "infrared", "gruneisen_parameter": 1.5, "slope_cm-1_per_GPa": 2.5, "kinetic_energy_and_motion": "Fe 93%"}, {"frequency_cm-1": 246, "symmetry": "E2u", "allowed_in": "neither Raman nor infrared", "gruneisen_parameter": 1.78, "slope_cm-1_per_GPa": 3.0, "kinetic_energy_and_motion": "Fe 100%"}, {"frequency_cm-1": 260, "symmetry": "A2u", "allowed_in": "infrared", "gruneisen_parameter": 2.08, "slope_cm-1_per_GPa": 3.7, "kinetic_energy_and_motion": "Fe 96%"}, {"frequency_cm-1": 262, "symmetry": "E1g", "allowed_in": "Raman", "gruneisen_parameter": 1.86, "slope_cm-1_per_GPa": 3.3, "kinetic_energy_and_motion": "Fe 100%"}, {"frequency_cm-1": 286, "symmetry": "B1g", "allowed_in": "neither Raman nor infrared", "gruneisen_parameter": 2.15, "slope_cm-1_per_GPa": 4.2, "kinetic_energy_and_motion": "Fe 95%"}, {"frequency_cm-1": 294, "symmetry": "B2u", "allowed_in": "neither Raman nor infrared", "gruneisen_parameter": 2.14, "slope_cm-1_per_GPa": 4.3, "kinetic_energy_and_motion": "Fe 100%"}, {"frequency_cm-1": 450, "symmetry": "E1u", "allowed_in": "infrared", "gruneisen_parameter": 1.5, "slope_cm-1_per_GPa": 4.6, "kinetic_energy_and_motion": "B 90%; stretches Fe–B"}, {"frequency_cm-1": 489, "symmetry": "E2g", "allowed_in": "Raman", "gruneisen_parameter": 1.27, "slope_cm-1_per_GPa": 4.3, "kinetic_energy_and_motion": "B 95%; stretches Fe–B"}, {"frequency_cm-1": 569, "symmetry": "A2u", "allowed_in": "infrared", "gruneisen_parameter": 1.75, "slope_cm-1_per_GPa": 6.8, "kinetic_energy_and_motion": "B 93%; stretches Fe–B"}, {"frequency_cm-1": 604, "symmetry": "B1g", "allowed_in": "neither Raman nor infrared", "gruneisen_parameter": 1.53, "slope_cm-1_per_GPa": 6.3, "kinetic_energy_and_motion": "B 94%; stretches Fe–B"}], "bulk_modulus_GPa": 146, "percent_change_of_axes_for_1_percent_of_volume": {"a": 0.35, "c": 0.3}}, "structure": {"cell": {"a": 5.093, "c": 7.072}, "sites": [["Gd", "1a", 0, 0, 0], ["Gd", "1b", 0, 0, 0.5], ["Fe", "2c", "1/3", "2/3", 0], ["Fe", "6i", 0.5, 0, 0.2851], ["B", "2d", "1/3", "2/3", 0.5]], "relaxed_in": "r²SCAN", "starting_structure": "a calculated one from the Materials Project"}, "ground_state": {"method": "r²SCAN", "program": "dft", "energy_above_hull_meV_per_atom": 0, "magnetic_order": "ferrimagnetic"}, "notes_on_the_results": {"notes": ["If it's really a metal, free electrons largely hide the infrared lines.", "A separate calculation of its harmonic spectrum, by frozen waves, found no imaginary mode at its own wavevectors."]}, "run_times": {"this_property": ["r²SCAN relaxation in a fixed cell, 7 runs (12 atoms, 700 k-points, spin-polarised): from 13 s (1 step) to 26 s (3 steps) on 16 vCPUs (AMD EPYC), summing to 2.0 min.", "r²SCAN finite-difference Γ-point phonons with their ground state, 3 runs (12 atoms, 700 k-points, spin-polarised): 17 to 45 min each on 16 vCPUs (Intel Xeon), summing to 84 min.", "Together these used 23 vCPU-hours."]}}